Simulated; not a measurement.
{"material": "amorphous SiO₂/largely crystalline HfO₂ with an oxide layer of Ta", "family": "dipole layers between amorphous silica and largely crystalline hafnia", "design": {"dopant": "Ta", "codopant": null, "share": 50}, "added_cations_1e14_per_cm2": {"Ta": 7.26}, "method": "Learned potentials made this structure. NEP89 quenched the two films, and PET-MAD relaxed them, and then, with every mass set to 25 u, melted the middle of the stack at 5000 K, held it at 3200 K for 4.5 ps, cooled it to 1400 K in 9 ps and then to 100 K, and relaxed it. r²SCAN at 500 eV (PAW, Γ point, dipole correction) then relaxed it for up to 12 steps, towards 0.12 eV/Å. Atoms tagged 0 stayed where the potentials put them, and those tagged 2 moved as one body. The undoped stacks' and crystalline oxides' values were calculated beforehand in the DFT code, with the same PAW files. A threshold shift is the vacuum step of a blank, which is the same stack with a layer of HfO₂, less this stack's.", "check_against_measurements": "This method missed its check: for six elements, differences between mean shifts were 0.32 V off, where 0.25 was allowed and predicting no change gives 0.44. That supports a large change's direction, and not its size. The other quantities are unchecked.", "limits": "There is no silicon channel, gate metal or fixed charge, and the layer was put at the interface by hand. The potentials have no explicit long-range electrostatics. PET-MAD's energies favour large dipoles more than r²SCAN's do, so it probably exaggerates differences between layers. The slab's free faces can set its gap. The melt's height is fixed by an assumed volume for each oxide, which the added thickness mostly repeats.", "note": "This is one small glass. Its step scatters from glass to glass by 0.6 to 1.2 V, depending on the layer, so only the mean of many is a prediction. A state's shares are as the DFT code divides it among the atoms, and another division would give other shares.", "zero_of_the_shifts": "The blank only adds HfO₂ to HfO₂, which should shift nothing, yet its vacuum step lies 0.26 ± 0.05 V from that of the stack with no layer, for an unknown cause. So the zero of these shifts is unsure by about that much, and those from the blank were mostly more negative than the measured ones. This layer's mean shift is negative from the blank and positive from the stack with no layer, so the calculation doesn't show which way it moves a threshold.", "threshold_shift_of_all_cells_V": {"mean": -0.119, "standard_error": 0.067, "cells": 127, "mean_from_the_stack_with_no_layer": 0.142}, "r2SCAN": {"vacuum_step_hafnia_less_silica_eV": -1.06, "slab_gap_eV": 3.998, "highest_filled_state_shares": {"O": 0.93, "Si": 0.0, "Hf": 0.04, "Ta": 0.03}, "lowest_empty_state_shares": {"O": 0.34, "Si": 0.0, "Hf": 0.05, "Ta": 0.6}, "threshold_shift_V": 0.062, "largest_force_left_eV_per_angstrom": 0.116, "dopants": {"Ta": {"effective_coordination_number": 4.87, "oxygen_bond_angstrom": 1.928, "share_of_its_oxygens_on_Si": 0.12, "share_of_its_oxygens_on_Hf": 0.66}}, "Si_O_Si_bridges": 45, "oxygens_on_one_Si": 6, "O_O_bonds": 0}, "structure_from_the_learned_potentials": {"cell_angstrom": [10.5, 10.5, 30.0], "elements": "O O Si Si Si Si O Si O O O Si O O O O O O O O Si Si Si Si O O O O O O O Si O O O O O O Si O Si O O O Si Si Si Si O O Si Si Si O O O Si O O O O O O Si Si Si O O O O O O Hf O O O Hf O Hf O O Hf Hf O Hf O O O O Hf O Hf Hf O O O O O O O O O O O O O O O O Hf O O Hf Hf O Hf O O O O Hf Hf Hf O Hf Hf Hf Hf O O O O O O Hf O O O O Hf Hf O O Hf O Ta O O Ta O Ta O O O O Ta Ta O O Ta O O O Ta O O O Ta O O O O", "tags": "0100001111100111010100100100001000100110110110111110111110110001001100001121112222212221222111221122212121111112122221121212122112112221121121211111111111111111111111111111", "positions_angstrom": [[1.488, 1.186, 7.026], [4.053, 1.402, 10.19], [5.208, 3.607, 6.37], [2.001, 6.512, 8.591], [0.108, 1.765, 7.721], [2.524, 10.424, 6.8], [0.831, 3.81, 10.945], [9.226, 1.329, 12.869], [4.214, 3.372, 11.846], [4.084, 1.163, 13.045], [7.893, 2.252, 12.925], [10.142, 4.735, 8.021], [2.964, 9.984, 8.319], [9.091, 8.57, 10.493], [6.496, 7.742, 10.084], [4.356, 9.373, 10.217], [0.076, 7.246, 5.227], [8.508, 7.915, 13.006], [6.92, 10.474, 6.239], [5.564, 8.832, 17.383], [5.449, 0.636, 6.573], [6.545, 5.991, 6.512], [5.488, 4.243, 11.357], [3.738, 6.014, 6.235], [5.057, 3.62, 7.987], [6.441, 3.692, 10.123], [7.717, 6.801, 5.756], [5.443, 2.107, 5.893], [2.614, 6.814, 5.403], [1.752, 9.341, 5.869], [2.151, 7.242, 10.028], [5.653, 4.68, 9.05], [9.348, 0.839, 7.212], [1.266, 7.563, 7.595], [8.89, 10.236, 12.606], [9.539, 5.99, 7.2], [3.376, 6.123, 7.82], [4.506, 5.991, 13.964], [10.077, 4.836, 10.92], [9.103, 8.836, 6.342], [4.005, 7.442, 13.484], [0.51, 1.74, 9.272], [10.342, 3.314, 7.24], [9.935, 1.673, 11.494], [7.912, 3.899, 13.058], [9.23, 7.217, 6.156], [3.601, 1.891, 11.67], [5.566, 8.729, 11.036], [4.811, 5.365, 10.31], [9.335, 4.668, 9.453], [0.743, 2.22, 10.796], [4.172, 0.146, 9.198], [1.456, 7.317, 11.507], [8.985, 4.485, 12.02], [0.25, 6.231, 11.402], [0.604, 8.639, 12.03], [9.491, 8.781, 12.039], [7.96, 9.428, 8.436], [2.013, 1.661, 11.598], [6.789, 9.872, 11.007], [6.523, 4.466, 5.944], [3.907, 4.44, 5.807], [3.986, 0.092, 6.053], [7.638, 8.924, 9.913], [1.427, 7.761, 5.978], [8.323, 10.082, 7.01], [5.991, 3.039, 14.944], [8.925, 7.221, 16.921], [5.176, 6.732, 6.045], [1.083, 5.178, 8.631], [6.45, 5.825, 8.163], [5.37, 0.556, 8.192], [7.436, 1.773, 20.659], [6.815, 8.059, 15.345], [7.457, 4.203, 22.951], [6.3, 0.175, 14.344], [5.827, 9.619, 19.358], [5.522, 2.784, 20.541], [7.458, 7.984, 24.33], [0.462, 6.737, 22.748], [3.958, 4.209, 22.96], [5.708, 5.32, 23.234], [3.956, 7.987, 24.336], [9.045, 5.517, 20.847], [5.708, 0.076, 23.243], [0.458, 4.208, 22.96], [9.207, 1.438, 24.723], [3.693, 7.873, 18.867], [2.207, 1.443, 24.73], [3.957, 2.739, 24.354], [5.708, 1.44, 24.72], [0.442, 6.993, 20.634], [7.406, 6.996, 20.592], [2.199, 5.548, 21.073], [2.208, 9.135, 24.767], [2.208, 3.888, 24.773], [5.744, 5.59, 21.078], [9.511, 10.168, 17.468], [9.204, 3.883, 24.772], [0.46, 9.462, 22.95], [3.95, 1.49, 22.767], [3.27, 2.457, 18.731], [2.206, 6.693, 24.714], [4.091, 1.027, 16.239], [7.456, 1.485, 22.765], [6.905, 6.013, 18.802], [2.372, 9.258, 17.231], [4.008, 0.018, 19.224], [3.459, 3.274, 15.286], [5.756, 4.337, 19.243], [9.233, 0.329, 21.08], [3.946, 6.738, 22.75], [9.318, 9.594, 19.374], [0.46, 7.985, 24.335], [5.71, 9.131, 24.762], [2.208, 0.081, 23.248], [7.458, 9.458, 22.944], [2.222, 8.064, 20.903], [10.094, 1.428, 14.203], [3.956, 9.462, 22.95], [2.177, 9.403, 19.326], [0.457, 2.738, 24.355], [3.9, 1.524, 20.602], [9.209, 6.688, 24.702], [0.508, 1.63, 20.696], [9.208, 5.319, 23.234], [2.207, 5.325, 23.239], [3.913, 6.832, 20.598], [5.709, 0.358, 21.129], [5.711, 3.885, 24.773], [7.569, 8.384, 18.933], [2.244, 0.313, 21.132], [5.706, 6.691, 24.701], [0.459, 1.49, 22.768], [7.458, 2.736, 24.351], [3.853, 5.148, 19.29], [0.612, 0.281, 19.271], [9.206, 9.128, 24.76], [2.239, 2.916, 20.887], [7.608, 3.839, 16.32], [9.209, 0.075, 23.243], [0.45, 2.998, 19.103], [7.456, 6.732, 22.746], [4.723, 4.916, 15.619], [3.827, 6.354, 16.641], [2.697, 2.452, 16.856], [5.603, 3.796, 17.336], [5.154, 8.197, 12.511], [7.223, 7.259, 17.153], [8.416, 1.976, 16.473], [2.14, 4.217, 19.416], [2.659, 7.226, 12.581], [3.807, 8.377, 14.816], [8.348, 4.266, 14.552], [0.426, 8.285, 19.107], [9.421, 4.168, 19.393], [9.798, 0.852, 16.102], [0.546, 5.432, 19.276], [1.082, 1.578, 16.52], [3.83, 8.232, 16.781], [9.284, 2.82, 20.898], [7.422, 0.4, 19.211], [5.661, 8.121, 20.704], [7.572, 9.192, 14.171], [6.604, 5.687, 16.131], [9.16, 8.06, 20.888], [2.127, 4.162, 17.413], [5.002, 1.496, 14.687], [7.586, 3.367, 19.304], [8.936, 9.827, 15.137], [9.025, 4.461, 17.586], [6.454, 4.504, 12.616]]}, "structure_after_r2SCAN": {"cell_angstrom": [10.5, 10.5, 30.0], "elements": "O O Si Si Si Si O Si O O O Si O O O O O O O O Si Si Si Si O O O O O O O Si O O O O O O Si O Si O O O Si Si Si Si O O Si Si Si O O O Si O O O O O O Si Si Si O O O O O O Hf O O O Hf O Hf O O Hf Hf O Hf O O O O Hf O Hf Hf O O O O O O O O O O O O O O O O Hf O O Hf Hf O Hf O O O O Hf Hf Hf O Hf Hf Hf Hf O O O O O O Hf O O O O Hf Hf O O Hf O Ta O O Ta O Ta O O O O Ta Ta O O Ta O O O Ta O O O Ta O O O O", "tags": "0100001111100111010100100100001000100110110110111110111110110001001100001121112222212221222111221122212121111112122221121212122112112221121121211111111111111111111111111111", "positions_angstrom": [[1.488, 1.186, 7.026], [4.023, 1.435, 10.126], [5.208, 3.607, 6.37], [2.001, 6.512, 8.591], [0.108, 1.765, 7.721], [2.524, 10.424, 6.8], [0.748, 3.685, 10.954], [9.154, 1.093, 12.837], [4.207, 3.276, 11.868], [4.114, 0.921, 12.896], [7.852, 2.06, 12.807], [10.142, 4.735, 8.021], [2.964, 9.984, 8.319], [9.019, 8.401, 10.428], [6.391, 7.705, 9.961], [4.316, 9.4, 10.258], [0.076, 7.246, 5.227], [8.464, 7.646, 12.889], [6.92, 10.474, 6.239], [5.41, 8.278, 17.309], [5.449, 0.636, 6.573], [6.545, 5.991, 6.512], [5.472, 4.152, 11.352], [3.738, 6.014, 6.235], [5.057, 3.62, 7.987], [6.434, 3.654, 10.101], [7.717, 6.801, 5.756], [5.443, 2.107, 5.893], [2.614, 6.814, 5.403], [1.752, 9.341, 5.869], [2.13, 7.215, 10.034], [5.653, 4.68, 9.05], [9.348, 0.839, 7.212], [1.266, 7.563, 7.595], [8.799, 10.009, 12.567], [9.539, 5.99, 7.2], [3.376, 6.123, 7.82], [4.426, 5.675, 13.823], [10.018, 4.728, 10.914], [9.103, 8.836, 6.342], [3.963, 7.162, 13.41], [0.481, 1.68, 9.27], [10.342, 3.314, 7.24], [9.953, 1.431, 11.508], [7.883, 3.694, 13.028], [9.23, 7.217, 6.156], [3.591, 1.806, 11.639], [5.503, 8.637, 11.005], [4.803, 5.313, 10.338], [9.31, 4.628, 9.432], [0.704, 2.096, 10.811], [4.172, 0.146, 9.198], [1.401, 7.203, 11.494], [8.945, 4.352, 12.019], [0.204, 6.121, 11.362], [0.542, 8.516, 12.001], [9.426, 8.591, 11.974], [7.96, 9.428, 8.436], [2.006, 1.589, 11.596], [6.755, 9.749, 11.022], [6.523, 4.466, 5.944], [3.907, 4.44, 5.807], [3.986, 0.092, 6.053], [7.58, 8.849, 9.872], [1.427, 7.761, 5.978], [8.323, 10.082, 7.01], [5.936, 2.675, 14.802], [8.777, 6.762, 16.864], [5.176, 6.732, 6.045], [1.083, 5.178, 8.631], [6.45, 5.825, 8.163], [5.37, 0.556, 8.192], [7.233, 1.173, 20.578], [6.773, 7.667, 15.27], [7.269, 3.549, 22.862], [6.278, -0.179, 14.284], [5.639, 9.029, 19.31], [5.334, 2.18, 20.433], [7.27, 7.33, 24.241], [0.274, 6.083, 22.66], [3.769, 3.555, 22.872], [5.52, 4.665, 23.145], [3.767, 7.333, 24.247], [8.873, 4.895, 20.774], [5.52, -0.579, 23.154], [0.269, 3.554, 22.871], [9.019, 0.784, 24.634], [3.534, 7.293, 18.789], [2.018, 0.789, 24.641], [3.769, 2.085, 24.265], [5.519, 0.786, 24.631], [0.264, 6.379, 20.552], [7.217, 6.396, 20.518], [2.022, 4.917, 20.984], [2.019, 8.481, 24.678], [2.019, 3.233, 24.684], [5.576, 4.965, 20.984], [9.289, 9.773, 17.436], [9.016, 3.229, 24.683], [0.272, 8.808, 22.861], [3.762, 0.836, 22.678], [3.123, 1.885, 18.635], [2.018, 6.038, 24.625], [4.029, 0.567, 16.128], [7.268, 0.831, 22.676], [6.728, 5.453, 18.707], [2.185, 8.717, 17.165], [3.826, -0.57, 19.139], [3.39, 2.808, 15.17], [5.598, 3.762, 19.142], [9.044, -0.301, 20.989], [3.757, 6.084, 22.661], [9.148, 8.998, 19.284], [0.271, 7.331, 24.246], [5.521, 8.477, 24.673], [2.019, -0.573, 23.159], [7.269, 8.804, 22.855], [2.045, 7.44, 20.829], [9.966, 1.141, 14.206], [3.767, 8.808, 22.862], [1.996, 8.805, 19.267], [0.269, 2.084, 24.266], [3.719, 0.925, 20.52], [9.02, 6.034, 24.613], [0.324, 1.027, 20.613], [9.019, 4.665, 23.145], [2.019, 4.671, 23.15], [3.737, 6.223, 20.516], [5.518, -0.256, 21.051], [5.522, 3.231, 24.684], [7.378, 7.821, 18.882], [2.069, -0.314, 21.044], [5.517, 6.037, 24.612], [0.271, 0.836, 22.679], [7.269, 2.082, 24.262], [3.686, 4.561, 19.213], [0.441, -0.326, 19.206], [9.018, 8.474, 24.671], [2.063, 2.295, 20.793], [7.48, 3.406, 16.237], [9.021, -0.579, 23.154], [0.272, 2.404, 19.017], [7.267, 6.078, 22.658], [4.59, 4.506, 15.452], [3.597, 5.867, 16.466], [2.624, 1.94, 16.749], [5.443, 3.329, 17.208], [5.084, 7.966, 12.429], [7.074, 6.787, 17.072], [8.277, 1.551, 16.373], [1.972, 3.622, 19.324], [2.574, 7.031, 12.575], [3.77, 8.034, 14.777], [8.303, 3.963, 14.546], [0.248, 7.684, 19.03], [9.244, 3.57, 19.328], [9.682, 0.427, 16.062], [0.379, 4.832, 19.196], [1.014, 1.043, 16.457], [3.661, 7.73, 16.716], [9.094, 2.193, 20.813], [7.204, -0.174, 19.131], [5.474, 7.512, 20.647], [7.529, 8.829, 14.128], [6.428, 5.257, 16.024], [8.979, 7.436, 20.803], [1.993, 3.621, 17.331], [4.946, 1.132, 14.596], [7.405, 2.77, 19.22], [8.96, 9.386, 15.059], [8.857, 3.989, 17.552], [6.444, 4.354, 12.618]]}, "run_times": ["melt and quench of 2 cells with the learned potential PET-MAD, 64 runs (172 atoms): 2,169 to 5,211 s each on 4 vCPUs (AMD EPYC, Intel Xeon).", "r²SCAN relaxation, 128 runs (172 atoms): 123 to 933 s each on 16 vCPUs (AMD EPYC, Intel Xeon).", "HSE06 single point, 4 runs (172 atoms): 501 to 856 s each on 16 vCPUs (AMD EPYC, Intel Xeon)."]}